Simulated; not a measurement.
{"property": "adsorption energy", "adsorbate": "F2", "adsorbate_name": "fluorine", "adsorbate_formula": "F2", "surface": "bare rutile SnO₂(110)", "series": ["Adsorption of fluorinating gases on bare rutile SnO₂(110), changing the gas", "Adsorption of F2 on bare oxides, changing the oxide", "Adsorption of F2 on rutile SnO₂(110), changing how the surface is ended"], "definition": "The energy of the slab with one adsorbate, less those of the relaxed clean slab and the free adsorbate, so that a negative one means binding. It has no zero-point, thermal or spin–orbit term.", "method": "Plane-wave PAW DFT, with a dipole correction and Gaussian smearing of 0.01 eV, extrapolated to none. r²SCAN+rVV10 relaxed the slabs at a cutoff of 570 eV with the Γ point. rev-vdW-DF2, RPBE-D3, HSE06-D3 and ωB97M-V are self-consistent single points on those structures, at 510 eV (570 for ωB97M-V). D3 is the dftd3 library's, with zero damping for RPBE and Becke–Johnson damping for HSE06. The free adsorbate is in a box, at Γ. The DFT code's cutoffs are the middle of a smooth edge, and its single points have its search for lower electronic states. The slab's runs have no spin, and that with the adsorbate was tested for a magnetic state.", "slab": "The slab was cut from the bulk crystal, with 4 trilayers, of which the lowest 2 are held. Its back is bare and relaxed. Its cell has 96 O and 48 Sn, and one adsorbate on one side, which is 0.78 per nm².", "search": "The learned potential PET-MAD with D3 proposed poses from 80 starts and 24 further moves, and a second search proposed other sites for a product. DFT took a few steps in 14 trials, and went on to relax 10. The search was for the whole molecule, and didn't look for its reactions, whose products may lie much lower. Starts were put in contact, so a barrier may lie between the gas and a structure here.", "known_errors": "Against 25 measured energies of small molecules on bare MgO, TiO₂ and ZnO, r²SCAN+rVV10 passed our check. It missed them by 0.12 eV on average (20% of their mean), always binding too strongly, and changes between like cases by 0.08 eV (23%). The other methods' errors in the energies were 9% in rev-vdW-DF2, 17% in RPBE-D3, 24% in HSE06-D3 and 19% in ωB97M-V. None of those adsorbates split or took the slab's atoms, so this case counts as unchecked. In 76 adsorptions of molecules on silicon and, less often, its oxide and nitride, mostly weak ones, the mean differences from our values corrected to CCSD(T) were 8% (0.05 eV) for r²SCAN+rVV10, 10% for rev-vdW-DF2, 12% for ωB97M-V, 15% for RPBE-D3 and 17% for HSE06-D3. In 70 random cases, two searches that were at least as thorough as this one differed by over 0.05 eV in five (by up to 1.2 eV, or about 50%), and in a sixth only one of them found a minimum with the molecule whole. So a lower structure is missed in a few per cent or more. In 25 cases, 1.3 to 2 times the area moved the energy by 0.02 eV on average (1%), and 0.19 at most. In 27 cases on nine crystalline faces, a slab half as thick again moved it by 0.01 eV on average (1%) and 0.08 at most, but on rutile TiO₂(110) the thickness moved it by up to 0.3 eV (12%).", "notes": ["Binding on this face changes with the number of layers. On the bare slab, split water is bound about 0.1 eV (6%) more weakly than with five or six."], "outcome": "No start stayed whole when DFT relaxed it, even one that began with no bond to the surface, so there is no value for the whole adsorbate. The rest is for the lowest product of those starts or of the same at other sites, which needn't be the lowest that there is.", "energy_of_that_product_eV": {"r²SCAN+rVV10": -4.44, "rev-vdW-DF2": -4.04, "RPBE-D3": -3.75, "HSE06-D3": -4.16, "ωB97M-V": -4.39}, "agreement": "The 5 functionals agree on the sign. They span 0.69 eV, or 16% of r²SCAN+rVV10's value.", "in_r²SCAN+rVV10": {"geometry": {"about": "A bond here is a distance within 0.4 Å of the sum of two covalent radii, or 0.3 Å with H.", "binding": "It is split into 2 × F (bonded to the surface's Sn). Within the adsorbate 1 F–F bond opened. Within the slab 2 Sn–O bonds opened and 1 Sn–O and 1 O–O bonds formed.", "bonds_to_the_surface": {"adsorbate F to surface Sn (which had bonds to 5 O)": {"ang": [1.92], "bond_index_ICOBI": [0.57]}, "adsorbate F to surface Sn (which had bonds to 6 O)": {"ang": [2.08, 2.12], "bond_index_ICOBI": [0.35, 0.32]}}, "height_of_its_lowest_F_over_the_outermost_O_ang": -0.11, "largest_move_in_the_slab_but_for_H_ang": {"O": 3.75}, "shortest_distance_to_its_periodic_images_ang": 10.29}, "rVV10's_term_within_the_whole_eV": -0.2, "bader_charges_e": {"net_on_the_adsorbate's_atoms": -1.47, "at_its_closest_bonds_before_and_after": {"surface Sn (which had bonds to 5 O)": [2.53, 2.65], "adsorbate F": [0.0, -0.73], "surface Sn (which had bonds to 6 O)": [2.57, 2.6]}}, "dipole_of_the_free_adsorbate_debye": 0.0, "shift_of_the_vacuum_level_on_adsorption_eV": 0.32, "other_relaxed_structures": [{"binding": "It is split into F (bonded to the surface's O) and F (bonded to the surface's Sn). Within the adsorbate 1 F–F bond opened.", "energy_from_the_same_zero_eV": -2.99}], "structure": {"about": "In Å, from the slab's nearest atom, with z along the outward normal.", "cell_ang": [[11.709, 0.0, 0.0], [4.018, 10.997, 0.0], [0.0, 0.0, 30.0]], "adsorbate": ["F -0.15 0.27 1.89", "F -1.88 2.71 1.32"], "nearest_atoms_of_the_slab": ["Sn 0.00 0.00 0.00", "Sn -0.58 3.63 -0.02", "Sn -3.31 1.75 0.09", "O -2.06 2.84 -1.21", "O -2.10 0.12 -0.10", "O -1.74 5.34 0.23", "O 2.06 -0.01 0.10", "O -4.38 3.56 0.20", "O 0.45 1.97 -0.38", "O -0.64 -1.97 0.12", "O -4.52 0.91 1.38", "O 1.01 4.14 1.30", "O 1.83 2.98 1.72", "Sn -3.81 5.49 -0.17", "Sn 2.52 1.99 -0.01", "O 1.96 -2.74 1.40", "Sn -2.61 -1.85 -0.17"]}}, "orbital_levels_from_the_vacuum_eV": {"about": "A thin slab's edges differ from a thick crystal's, and may be those of either face. An empty level within 1.2 eV of the vacuum is left out.", "r²SCAN+rVV10": {"clean_slab_over_the_whole_zone": {"highest_filled": -7.83, "lowest_empty": -6.4}, "free_adsorbate": {"highest_filled": -9.88, "lowest_empty": -5.14}, "with_the_adsorbate_on_the_mesh": {"highest_filled": -7.8, "lowest_empty": -6.7, "shares_of_those_on_the_adsorbate": [0.01, 0.01]}}, "HSE06": {"clean_slab_over_the_whole_zone": {"highest_filled": -8.64, "lowest_empty": -6.22}, "free_adsorbate": {"highest_filled": -11.32, "lowest_empty": -4.13}, "with_the_adsorbate_on_the_mesh": {"highest_filled": -8.72, "lowest_empty": -6.52, "shares_of_those_on_the_adsorbate": [0.01, 0.01]}}}, "runs_below": "They are those on the slab with its adsorbate, and any that ran out of memory. The references' had like inputs, and are left out with their warnings. The first steps were stopped after six on purpose, which the DFT code can call a failure.", "run_times": ["search for poses with the learned potential PET-MAD-S 1.6.0 and D3 (146 atoms): 745 s on 16 vCPUs (Intel Xeon).", "r²SCAN+rVV10 first steps from several poses in the DFT code, 4 runs (146 atoms): 211 to 417 s each on 8 vCPUs (AMD EPYC, Intel Xeon).", "r²SCAN+rVV10 relaxation, 10 runs (146 atoms): 67 to 553 s each on 8 vCPUs (AMD EPYC, Intel Xeon).", "relaxations with a learned potential, and not DFT (146 atoms): 29 s on one shared H100.", "r²SCAN+rVV10 single point, 2 runs (146 atoms): 179 to 265 s each on 8 vCPUs (AMD EPYC).", "rev-vdW-DF2 and RPBE single points (146 atoms): 47 s on 8 vCPUs (AMD EPYC).", "HSE06 single point (146 atoms): 800 s on 8 vCPUs (AMD EPYC).", "ωB97M-V single point (146 atoms): 2,028 s on 8 vCPUs (AMD EPYC)."]}